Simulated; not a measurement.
{"series": "Grain boundaries in Mo (bcc): symmetric tilt about [1-10]", "what_changes": "the tilt angle, which is 0° on (001)", "about": "These values are gathered from the members' own records, and the series may have further members that aren't given here. A pair of members is compared in the methods that have both. The methods disagree on it if two put it in opposite orders, each by more than any stated margin, and it's otherwise too close to tell if one is within that margin. Signs are counted likewise. A percentage is null where the mean size is within the margin. Agreement between methods doesn't show that they're right.", "quantities": [{"quantity": "the boundary's energy, in J/m²", "methods_and_checks": ["DFT at 0 K in the DFT code, on the lowest form that a search with potentials found, but for any that was set aside. r²SCAN relaxed it, and PBEsol and RPBE are single points, scaled to their own bulk volumes. The parted faces keep the boundary's repeat, with no larger reconstruction, and may keep part of the boundary. This sort missed its lab check, of clean boundaries in metals. The median of three of our higher-energy boundaries stood for a polycrystal. The energies were measured hot, and ours are at 0 K. Works of separation are unchecked."], "members": [{"member": "13.4°, Σ73 (1 1 12)[1-10] symmetric tilt boundary", "note": "The grains are distorted even in their middles (an atom's neighbours lie up to 0.16 Å from their places), so the two boundaries interact. ", "r²SCAN": 1.631, "PBEsol": 1.596, "RPBE": 1.465}, {"member": "16.1°, Σ51 (1 1 10)[1-10] symmetric tilt boundary", "r²SCAN": 1.812, "PBEsol": 1.772, "RPBE": 1.624}, {"member": "20.1°, Σ33 (118)[1-10] symmetric tilt boundary", "r²SCAN": 1.986, "PBEsol": 1.928, "RPBE": 1.783}, {"member": "22.8°, Σ51 (117)[1-10] symmetric tilt boundary", "r²SCAN": 2.12, "PBEsol": 2.089, "RPBE": 1.895}, {"member": "26.5°, Σ19 (116)[1-10] symmetric tilt boundary", "r²SCAN": 2.155, "PBEsol": 2.12, "RPBE": 1.921}, {"member": "31.6°, Σ27 (115)[1-10] symmetric tilt boundary", "r²SCAN": 2.289, "PBEsol": 2.244, "RPBE": 2.041}, {"member": "38.9°, Σ9 (114)[1-10] symmetric tilt boundary", "r²SCAN": 2.092, "PBEsol": 2.046, "RPBE": 1.856}, {"member": "44.0°, Σ57 (227)[1-10] symmetric tilt boundary", "note": "With all its atoms free, the cleaved cell's thin grains or its second boundary changed, and r²SCAN's work of separation was 4.48 J/m². So the half of it around that boundary was held, which can leave the work a few per cent high.", "r²SCAN": 2.21, "PBEsol": 2.158, "RPBE": 1.964}, {"member": "46.0°, Σ59 (3 3 10)[1-10] symmetric tilt boundary", "r²SCAN": 2.207, "PBEsol": 2.151, "RPBE": 1.96}, {"member": "50.5°, Σ11 (113)[1-10] symmetric tilt boundary", "r²SCAN": 2.032, "PBEsol": 1.975, "RPBE": 1.803}, {"member": "55.9°, Σ41 (338)[1-10] symmetric tilt boundary", "r²SCAN": 1.901, "PBEsol": 1.837, "RPBE": 1.685}, {"member": "59.0°, Σ33 (225)[1-10] symmetric tilt boundary", "r²SCAN": 1.783, "PBEsol": 1.716, "RPBE": 1.58}, {"member": "61.0°, Σ97 (5 5 12)[1-10] symmetric tilt boundary", "r²SCAN": 1.678, "PBEsol": 1.604, "RPBE": 1.479}, {"member": "70.5°, Σ3 (112)[1-10] symmetric tilt boundary", "r²SCAN": 0.627, "PBEsol": 0.575, "RPBE": 0.539}, {"member": "80.6°, Σ43 (335)[1-10] symmetric tilt boundary", "r²SCAN": 1.64, "PBEsol": 1.587, "RPBE": 1.46}, {"member": "83.0°, Σ57 (558)[1-10] symmetric tilt boundary", "r²SCAN": 1.751, "PBEsol": 1.701, "RPBE": 1.562}, {"member": "89.4°, Σ99 (7 7 10)[1-10] symmetric tilt boundary", "r²SCAN": 1.952, "PBEsol": 1.892, "RPBE": 1.736}, {"member": "93.4°, Σ17 (334)[1-10] symmetric tilt boundary", "r²SCAN": 1.998, "PBEsol": 1.948, "RPBE": 1.782}, {"member": "97.0°, Σ57 (445)[1-10] symmetric tilt boundary", "r²SCAN": 2.103, "PBEsol": 2.05, "RPBE": 1.876}, {"member": "99.4°, Σ43 (556)[1-10] symmetric tilt boundary", "r²SCAN": 2.078, "PBEsol": 2.018, "RPBE": 1.849}, {"member": "102.1°, Σ81 (778)[1-10] symmetric tilt boundary", "r²SCAN": 2.105, "PBEsol": 2.052, "RPBE": 1.877}, {"member": "109.5°, Σ3 (111)[1-10] symmetric tilt boundary", "r²SCAN": 2.026, "PBEsol": 1.957, "RPBE": 1.794}, {"member": "117.6°, Σ67 (776)[1-10] symmetric tilt boundary", "r²SCAN": 2.127, "PBEsol": 2.056, "RPBE": 1.886}, {"member": "121.0°, Σ33 (554)[1-10] symmetric tilt boundary", "r²SCAN": 2.142, "PBEsol": 2.076, "RPBE": 1.904}, {"member": "124.1°, Σ41 (443)[1-10] symmetric tilt boundary", "r²SCAN": 2.132, "PBEsol": 2.064, "RPBE": 1.892}, {"member": "129.5°, Σ11 (332)[1-10] symmetric tilt boundary", "r²SCAN": 1.934, "PBEsol": 1.866, "RPBE": 1.713}, {"member": "134.0°, Σ59 (553)[1-10] symmetric tilt boundary", "r²SCAN": 2.148, "PBEsol": 2.082, "RPBE": 1.915}, {"member": "136.0°, Σ57 (774)[1-10] symmetric tilt boundary", "r²SCAN": 2.201, "PBEsol": 2.136, "RPBE": 1.965}, {"member": "141.1°, Σ9 (221)[1-10] symmetric tilt boundary", "r²SCAN": 2.258, "PBEsol": 2.194, "RPBE": 2.015}, {"member": "145.1°, Σ89 (994)[1-10] symmetric tilt boundary", "r²SCAN": 2.277, "PBEsol": 2.222, "RPBE": 2.038}, {"member": "148.4°, Σ27 (552)[1-10] symmetric tilt boundary", "r²SCAN": 2.22, "PBEsol": 2.162, "RPBE": 1.987}, {"member": "157.2°, Σ51 (772)[1-10] symmetric tilt boundary", "r²SCAN": 2.039, "PBEsol": 1.99, "RPBE": 1.823}, {"member": "159.9°, Σ33 (441)[1-10] symmetric tilt boundary", "r²SCAN": 1.996, "PBEsol": 1.948, "RPBE": 1.787}, {"member": "162.1°, Σ83 (992)[1-10] symmetric tilt boundary", "r²SCAN": 1.888, "PBEsol": 1.859, "RPBE": 1.701}, {"member": "163.9°, Σ51 (551)[1-10] symmetric tilt boundary", "r²SCAN": 1.795, "PBEsol": 1.749, "RPBE": 1.608}], "agreement": {"margin": 0.02, "all methods": {"on_each_member's_sign": {"agree": 35, "disagree": 0}, "on_each_pair's_order": {"agree": 543, "disagree": 0, "too_close_to_tell": 52}}, "PBEsol against r²SCAN": {"on_each_member's_sign": {"agree": 35, "disagree": 0}, "on_each_pair's_order": {"agree": 546, "disagree": 0, "too_close_to_tell": 49}, "mean_difference": -0.0547, "mean_absolute_difference_as_percent_of_the_mean_size": 2.8, "mean_absolute_difference_in_changes_between_members_as_percent_of_their_mean_size": 4.8}, "RPBE against r²SCAN": {"on_each_member's_sign": {"agree": 35, "disagree": 0}, "on_each_pair's_order": {"agree": 546, "disagree": 0, "too_close_to_tell": 49}, "mean_difference": -0.216, "mean_absolute_difference_as_percent_of_the_mean_size": 10.9, "mean_absolute_difference_in_changes_between_members_as_percent_of_their_mean_size": 11.0}}}, {"quantity": "the work of separation, in J/m²", "methods_and_checks": ["DFT at 0 K in the DFT code, on the lowest form that a search with potentials found, but for any that was set aside. r²SCAN relaxed it, and PBEsol and RPBE are single points, scaled to their own bulk volumes. The parted faces keep the boundary's repeat, with no larger reconstruction, and may keep part of the boundary. This sort missed its lab check, of clean boundaries in metals. The median of three of our higher-energy boundaries stood for a polycrystal. The energies were measured hot, and ours are at 0 K. Works of separation are unchecked."], "members": [{"member": "13.4°, Σ73 (1 1 12)[1-10] symmetric tilt boundary", "note": "The grains are distorted even in their middles (an atom's neighbours lie up to 0.16 Å from their places), so the two boundaries interact. ", "r²SCAN": 5.32, "PBEsol": 5.59, "RPBE": 4.59}, {"member": "16.1°, Σ51 (1 1 10)[1-10] symmetric tilt boundary", "r²SCAN": 5.12, "PBEsol": 5.41, "RPBE": 4.42}, {"member": "20.1°, Σ33 (118)[1-10] symmetric tilt boundary", "r²SCAN": 4.89, "PBEsol": 5.2, "RPBE": 4.2}, {"member": "22.8°, Σ51 (117)[1-10] symmetric tilt boundary", "r²SCAN": 4.74, "PBEsol": 5.01, "RPBE": 4.08}, {"member": "26.5°, Σ19 (116)[1-10] symmetric tilt boundary", "r²SCAN": 4.65, "PBEsol": 4.93, "RPBE": 4.0}, {"member": "31.6°, Σ27 (115)[1-10] symmetric tilt boundary", "r²SCAN": 4.49, "PBEsol": 4.78, "RPBE": 3.86}, {"member": "38.9°, Σ9 (114)[1-10] symmetric tilt boundary", "r²SCAN": 4.62, "PBEsol": 4.9, "RPBE": 3.98}, {"member": "44.0°, Σ57 (227)[1-10] symmetric tilt boundary", "note": "With all its atoms free, the cleaved cell's thin grains or its second boundary changed, and r²SCAN's work of separation was 4.48 J/m². So the half of it around that boundary was held, which can leave the work a few per cent high.", "r²SCAN": 4.49, "PBEsol": 4.79, "RPBE": 3.87}, {"member": "46.0°, Σ59 (3 3 10)[1-10] symmetric tilt boundary", "r²SCAN": 4.46, "PBEsol": 4.77, "RPBE": 3.85}, {"member": "50.5°, Σ11 (113)[1-10] symmetric tilt boundary", "r²SCAN": 4.6, "PBEsol": 4.9, "RPBE": 3.97}, {"member": "55.9°, Σ41 (338)[1-10] symmetric tilt boundary", "r²SCAN": 4.68, "PBEsol": 4.98, "RPBE": 4.04}, {"member": "59.0°, Σ33 (225)[1-10] symmetric tilt boundary", "r²SCAN": 4.74, "PBEsol": 5.06, "RPBE": 4.1}, {"member": "61.0°, Σ97 (5 5 12)[1-10] symmetric tilt boundary", "r²SCAN": 4.81, "PBEsol": 5.14, "RPBE": 4.17}, {"member": "70.5°, Σ3 (112)[1-10] symmetric tilt boundary", "r²SCAN": 5.64, "PBEsol": 5.94, "RPBE": 4.92}, {"member": "80.6°, Σ43 (335)[1-10] symmetric tilt boundary", "r²SCAN": 4.82, "PBEsol": 5.13, "RPBE": 4.17}, {"member": "83.0°, Σ57 (558)[1-10] symmetric tilt boundary", "r²SCAN": 4.72, "PBEsol": 5.02, "RPBE": 4.07}, {"member": "89.4°, Σ99 (7 7 10)[1-10] symmetric tilt boundary", "r²SCAN": 4.55, "PBEsol": 4.86, "RPBE": 3.93}, {"member": "93.4°, Σ17 (334)[1-10] symmetric tilt boundary", "r²SCAN": 4.51, "PBEsol": 4.83, "RPBE": 3.9}, {"member": "97.0°, Σ57 (445)[1-10] symmetric tilt boundary", "r²SCAN": 4.4, "PBEsol": 4.72, "RPBE": 3.8}, {"member": "99.4°, Σ43 (556)[1-10] symmetric tilt boundary", "r²SCAN": 4.4, "PBEsol": 4.71, "RPBE": 3.8}, {"member": "102.1°, Σ81 (778)[1-10] symmetric tilt boundary", "r²SCAN": 4.37, "PBEsol": 4.69, "RPBE": 3.77}, {"member": "109.5°, Σ3 (111)[1-10] symmetric tilt boundary", "r²SCAN": 4.41, "PBEsol": 4.73, "RPBE": 3.82}, {"member": "117.6°, Σ67 (776)[1-10] symmetric tilt boundary", "r²SCAN": 4.36, "PBEsol": 4.68, "RPBE": 3.77}, {"member": "121.0°, Σ33 (554)[1-10] symmetric tilt boundary", "r²SCAN": 4.37, "PBEsol": 4.69, "RPBE": 3.77}, {"member": "124.1°, Σ41 (443)[1-10] symmetric tilt boundary", "r²SCAN": 4.38, "PBEsol": 4.71, "RPBE": 3.79}, {"member": "129.5°, Σ11 (332)[1-10] symmetric tilt boundary", "r²SCAN": 4.58, "PBEsol": 4.91, "RPBE": 3.97}, {"member": "134.0°, Σ59 (553)[1-10] symmetric tilt boundary", "r²SCAN": 4.41, "PBEsol": 4.72, "RPBE": 3.8}, {"member": "136.0°, Σ57 (774)[1-10] symmetric tilt boundary", "r²SCAN": 4.34, "PBEsol": 4.67, "RPBE": 3.75}, {"member": "141.1°, Σ9 (221)[1-10] symmetric tilt boundary", "r²SCAN": 4.32, "PBEsol": 4.64, "RPBE": 3.72}, {"member": "145.1°, Σ89 (994)[1-10] symmetric tilt boundary", "r²SCAN": 4.24, "PBEsol": 4.55, "RPBE": 3.65}, {"member": "148.4°, Σ27 (552)[1-10] symmetric tilt boundary", "r²SCAN": 4.24, "PBEsol": 4.54, "RPBE": 3.64}, {"member": "157.2°, Σ51 (772)[1-10] symmetric tilt boundary", "r²SCAN": 4.4, "PBEsol": 4.68, "RPBE": 3.79}, {"member": "159.9°, Σ33 (441)[1-10] symmetric tilt boundary", "r²SCAN": 4.45, "PBEsol": 4.73, "RPBE": 3.84}, {"member": "162.1°, Σ83 (992)[1-10] symmetric tilt boundary", "r²SCAN": 4.53, "PBEsol": 4.79, "RPBE": 3.89}, {"member": "163.9°, Σ51 (551)[1-10] symmetric tilt boundary", "r²SCAN": 4.59, "PBEsol": 4.84, "RPBE": 3.95}], "agreement": {"margin": 0.04, "all methods": {"on_each_member's_sign": {"agree": 35, "disagree": 0}, "on_each_pair's_order": {"agree": 504, "disagree": 0, "too_close_to_tell": 91}}, "PBEsol against r²SCAN": {"on_each_member's_sign": {"agree": 35, "disagree": 0}, "on_each_pair's_order": {"agree": 507, "disagree": 0, "too_close_to_tell": 88}, "mean_difference": 0.303, "mean_absolute_difference_as_percent_of_the_mean_size": 6.6, "mean_absolute_difference_in_changes_between_members_as_percent_of_their_mean_size": 7.8}, "RPBE against r²SCAN": {"on_each_member's_sign": {"agree": 35, "disagree": 0}, "on_each_pair's_order": {"agree": 511, "disagree": 0, "too_close_to_tell": 84}, "mean_difference": -0.629, "mean_absolute_difference_as_percent_of_the_mean_size": 13.7, "mean_absolute_difference_in_changes_between_members_as_percent_of_their_mean_size": 12.9}}}, {"quantity": "the excess volume, in Å³/Å²", "methods_and_checks": ["DFT at 0 K in the DFT code, on the lowest form that a search with potentials found, but for any that was set aside. r²SCAN relaxed it, and PBEsol and RPBE are single points, scaled to their own bulk volumes. The parted faces keep the boundary's repeat, with no larger reconstruction, and may keep part of the boundary. This sort missed its lab check, of clean boundaries in metals. The median of three of our higher-energy boundaries stood for a polycrystal. The energies were measured hot, and ours are at 0 K. Works of separation are unchecked."], "members": [{"member": "13.4°, Σ73 (1 1 12)[1-10] symmetric tilt boundary", "note": "The grains are distorted even in their middles (an atom's neighbours lie up to 0.16 Å from their places), so the two boundaries interact. ", "r²SCAN": 0.15}, {"member": "16.1°, Σ51 (1 1 10)[1-10] symmetric tilt boundary", "r²SCAN": 0.17}, {"member": "20.1°, Σ33 (118)[1-10] symmetric tilt boundary", "r²SCAN": 0.12}, {"member": "22.8°, Σ51 (117)[1-10] symmetric tilt boundary", "r²SCAN": 0.29}, {"member": "26.5°, Σ19 (116)[1-10] symmetric tilt boundary", "r²SCAN": 0.3}, {"member": "31.6°, Σ27 (115)[1-10] symmetric tilt boundary", "r²SCAN": 0.29}, {"member": "38.9°, Σ9 (114)[1-10] symmetric tilt boundary", "r²SCAN": 0.28}, {"member": "44.0°, Σ57 (227)[1-10] symmetric tilt boundary", "note": "With all its atoms free, the cleaved cell's thin grains or its second boundary changed, and r²SCAN's work of separation was 4.48 J/m². So the half of it around that boundary was held, which can leave the work a few per cent high.", "r²SCAN": 0.29}, {"member": "46.0°, Σ59 (3 3 10)[1-10] symmetric tilt boundary", "r²SCAN": 0.29}, {"member": "50.5°, Σ11 (113)[1-10] symmetric tilt boundary", "r²SCAN": 0.28}, {"member": "55.9°, Σ41 (338)[1-10] symmetric tilt boundary", "r²SCAN": 0.26}, {"member": "59.0°, Σ33 (225)[1-10] symmetric tilt boundary", "r²SCAN": 0.24}, {"member": "61.0°, Σ97 (5 5 12)[1-10] symmetric tilt boundary", "r²SCAN": 0.22}, {"member": "70.5°, Σ3 (112)[1-10] symmetric tilt boundary", "r²SCAN": 0.07}, {"member": "80.6°, Σ43 (335)[1-10] symmetric tilt boundary", "r²SCAN": 0.12}, {"member": "83.0°, Σ57 (558)[1-10] symmetric tilt boundary", "r²SCAN": 0.15}, {"member": "89.4°, Σ99 (7 7 10)[1-10] symmetric tilt boundary", "r²SCAN": 0.2}, {"member": "93.4°, Σ17 (334)[1-10] symmetric tilt boundary", "r²SCAN": 0.2}, {"member": "97.0°, Σ57 (445)[1-10] symmetric tilt boundary", "r²SCAN": 0.23}, {"member": "99.4°, Σ43 (556)[1-10] symmetric tilt boundary", "r²SCAN": 0.25}, {"member": "102.1°, Σ81 (778)[1-10] symmetric tilt boundary", "r²SCAN": 0.25}, {"member": "109.5°, Σ3 (111)[1-10] symmetric tilt boundary", "r²SCAN": 0.26}, {"member": "117.6°, Σ67 (776)[1-10] symmetric tilt boundary", "r²SCAN": 0.28}, {"member": "121.0°, Σ33 (554)[1-10] symmetric tilt boundary", "r²SCAN": 0.27}, {"member": "124.1°, Σ41 (443)[1-10] symmetric tilt boundary", "r²SCAN": 0.25}, {"member": "129.5°, Σ11 (332)[1-10] symmetric tilt boundary", "r²SCAN": 0.22}, {"member": "134.0°, Σ59 (553)[1-10] symmetric tilt boundary", "r²SCAN": 0.25}, {"member": "136.0°, Σ57 (774)[1-10] symmetric tilt boundary", "r²SCAN": 0.25}, {"member": "141.1°, Σ9 (221)[1-10] symmetric tilt boundary", "r²SCAN": 0.25}, {"member": "145.1°, Σ89 (994)[1-10] symmetric tilt boundary", "r²SCAN": 0.26}, {"member": "148.4°, Σ27 (552)[1-10] symmetric tilt boundary", "r²SCAN": 0.26}, {"member": "157.2°, Σ51 (772)[1-10] symmetric tilt boundary", "r²SCAN": 0.26}, {"member": "159.9°, Σ33 (441)[1-10] symmetric tilt boundary", "r²SCAN": 0.25}, {"member": "162.1°, Σ83 (992)[1-10] symmetric tilt boundary", "r²SCAN": 0.19}, {"member": "163.9°, Σ51 (551)[1-10] symmetric tilt boundary", "r²SCAN": 0.21}]}]}